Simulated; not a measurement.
{"formula": "Mg4Ga2Sn3", "space_group": "P-1", "property": "relaxed structure and formation energy", "method": {"name": "r²SCAN", "program": "dft", "known_error": "On alloys and other crystals with few anions or none in our tests, it missed measured formation enthalpies by 0.05 eV per atom and volumes by 1.5% on average. Its competing phases and elements may have used any of our builds. Put on one zero, their energies agreed within 0.13 meV per atom in nine of ten, but about one magnetic run in fifty ended in another state."}, "notes": ["DFT took every step of the relaxation. No distortion of lower symmetry was looked for, except any that an order of spins or orbitals brings, so the crystal may be unstable against one.", "The values with spin–orbit coupling rest on a further run, with no atom moved. All the others leave it out.", "The hull is built from a list of measured and predicted phases of these elements, in the same method. Most of those were relaxed by a learned potential and then loosely by DFT, which in a few left the potential's cell as it was.", "The states at the Fermi level are averaged over about 0.1 eV.", "A label such as Mg1 counts that element's sites, in the structure's order.", "The crystal's structure is within 0.1 Å of space group C2/m.", "The formation energy is relative to hcp Mg, α-Ga and grey Sn.", "Our list of phases has no other structure of this formula, so none was compared.", "r²SCAN puts grey tin, the reference for Sn, about 0.1 eV per atom too far below white tin, the metal (against the real difference in Mehl et al., arXiv:2010.07168). So a metal's formation energy can be about 0.1 eV too high for each Sn atom, as our fit to measured intermetallics also finds, with a wide scatter. That changes its energy above the hull only where elemental Sn is a competing phase."], "caution": "Some of these results are doubtful; see the notes after them.", "values": {"formation_energy_eV_per_atom": -0.066, "energy_above_hull_meV_per_atom": 116, "cohesive_energy_eV_per_atom": 2.54, "band_gap_eV": 0.0, "states_at_fermi_level_per_eV_per_atom": 0.34, "unenhanced_sommerfeld_coefficient_mJ_per_K2_per_mol_of_atoms": 0.79, "density_g_per_cm3": 4.83, "volume_Å3_per_atom": 22.67, "magnetic_order": "none", "formation_energy_with_spin_orbit_eV_per_atom": -0.066, "band_gap_with_spin_orbit_eV": 0.0, "states_at_fermi_level_with_spin_orbit_per_eV_per_atom": 0.33, "dimensions_of_bonding": 3, "is_polar": false, "nearest_neighbours_Å": {"Mg–Sn": 2.9, "Mg–Ga": 3.0}, "neighbours": {"Mg1": "5 Sn at 2.90 to 3.20 Å, 3 Ga (1 at 3.06, 1 at 3.07 and 1 at 3.23 Å) and 2 Mg at 3.19 and 3.20 Å", "Mg2": "4 Ga at 3.00 to 3.05 Å, 4 Sn at 3.01 to 3.12 Å and 4 Mg at 3.16 to 3.20 Å [cuboctahedron]", "Ga": "7 Mg at 3.00 to 3.23 Å and 4 Sn at 3.06 to 3.10 Å", "Sn1": "8 Mg at 3.03 to 3.20 Å and 4 Ga (2 at 3.06 and 2 at 3.07 Å) [cuboctahedron]", "Sn2": "5 Mg at 2.90 to 3.07 Å, 2 Sn at 3.07 and 3.08 Å and 2 Ga at 3.08 and 3.10 Å"}, "lowest_mixture_of_other_formulas": [{"formula": "Mg2Sn", "space_group": "Fm-3m", "share_of_atoms": 0.533, "formation_energy_eV_per_atom": -0.26, "structure_is_from": "the Materials Project"}, {"formula": "Mg2Ga5", "space_group": "I4/mmm", "share_of_atoms": 0.311, "formation_energy_eV_per_atom": -0.137, "structure_is_from": "the Materials Project"}, {"formula": "Sn", "share_of_atoms": 0.156}], "energy_above_that_mixture_meV_per_atom": 116}, "structure": {"cell": {"a": 5.274, "b": 5.288, "c": 9.804, "alpha": 89.6, "beta": 89.75, "gamma": 48.25}, "sites": [["Mg", "2i", 0.0806, 0.0827, 0.6834], ["Mg", "2i", 0.3056, 0.3055, 0.1045], ["Ga", "2i", 0.3919, 0.3921, 0.8055], ["Sn", "1a", 0, 0, 0], ["Sn", "2i", 0.2068, 0.2083, 0.3966]], "relaxed_in": "r²SCAN", "before_relaxation": {"source": "a calculated one from the Alexandria database", "space_group": "P-1", "cell": {"a": 4.876, "b": 4.982, "c": 9.971, "alpha": 83.39, "beta": 84.12, "gamma": 61.77}, "sites": [["Mg", "2i", 0.0589, 0.0593, 0.691], ["Mg", "2i", 0.3143, 0.3207, 0.0957], ["Ga", "2i", 0.3836, 0.3813, 0.7762], ["Sn", "1a", 0, 0, 0], ["Sn", "2i", 0.2546, 0.258, 0.4027]]}}, "notes_on_the_results": {"notes": ["The crystal's relaxation moved far from the starting structure.", "Started from a learned potential's guess instead, DFT relaxes the crystal into another form, which isn't clearly lower.", "No lower state came from starting with parallel or opposed spins."]}, "run_times": {"relaxation_and_ground_state": ["The learned potential PET-MAD, first guess at the structure, which DFT may not use (9 atoms): 16 s on 4 vCPUs (Intel Xeon).", "r²SCAN single point, 3 runs (9 atoms): from 14 s (50 k-points, spin-polarised) to 15 s (60 k-points, spin-polarised) on 4 vCPUs (AMD EPYC), summing to 43 s.", "r²SCAN single point, 11 runs (light settings): from 6 s (9 atoms, 192 k-points) to 18 s (18 atoms, 96 k-points, spin-polarised) on 16 vCPUs, summing to 2.1 min.", "r²SCAN relaxation, 7 runs (9 atoms): from 8 s (80 k-points, 3 steps) to 71 s (192 k-points, 8 steps) on 16 vCPUs, summing to 4.2 min.", "r²SCAN single point with band energies (9 atoms, 224 k-points, bands at 634 k-points): 22 s on 16 vCPUs (AMD EPYC).", "r²SCAN single point with density of states (9 atoms, 112 k-points, 896-point k-mesh for the density of states): 12 s on 16 vCPUs (AMD EPYC).", "r²SCAN+SOC single point with density of states (9 atoms, 112 k-points, 896-point k-mesh for the density of states): 44 s on 16 vCPUs (AMD EPYC).", "Together these used 2.1 vCPU-hours."]}}